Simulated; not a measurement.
{"formula": "RaSr2Bi2", "space_group": "P-3m1", "property": "Bader charges", "method": {"name": "r²SCAN+rVV10, with Bader's analysis of the density", "program": "our DFT code", "known_error": "In our tests on over 100 crystals, our DFT code's and VASP's mean charges of an element differed by 0.01 e in the median, and by about 0.3 e at most, in perchlorates, where our DFT code's match a calculation with all the electrons."}, "notes": ["A Bader charge is not an oxidation state: in a salt it's usually smaller, and in an alloy it also counts how the atoms share the space.", "Our own script averages the atoms' charges, and gives any maximum of the density on a bond between two like atoms of a non-metal or metalloid to those atoms.", "The values leave out spin–orbit coupling.", "The remaining notes are on the crystal's structure and ground state.", "Nearly all the compounds of Ra from which the hull is built are copies of like elements' compounds, so a missing competing phase is likelier than usual.", "Without spin–orbit coupling, the gap in r²SCAN+rVV10 of a compound of Pb, Bi or Po can be far wider than the real one, as it is in PbTe and Bi₂Te₃.", "With spin–orbit coupling a gap in r²SCAN+rVV10 is usually too narrow, so it needn't be nearer the real one than the gap without."], "values": {"mean_charges_e": {"Ra": 1.33, "Sr": 1.35, "Bi": -2.02}, "mean_basin_volumes_Å3": {"Ra": 37.6, "Sr": 24.9, "Bi": 70.5}}, "structure": {"cell": {"a": 5.526, "c": 8.632}, "sites": [["Ra", "1a", 0, 0, 0], ["Sr", "2d", "1/3", "2/3", 0.3557], ["Bi", "2d", "1/3", "2/3", 0.7584]], "relaxed_in": "r²SCAN+rVV10", "starting_structure": "a guess, made by putting other elements into another crystal's structure, with its cell estimated from like compounds, by learned potentials and a fit to DFT's volumes"}, "ground_state": {"method": "r²SCAN+rVV10", "program": "our DFT code", "energy_above_hull_meV_per_atom": 0, "magnetic_order": "none"}, "run_times": {"this_property": ["Our DFT code, r²SCAN+rVV10 single point with Bader charges (5 atoms, 240 k-points): 10 s on 4 vCPUs (AMD EPYC)."]}}